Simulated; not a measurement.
{"formula": "Ag2Ti4O9", "space_group": "C2/m", "property": "elastic stiffness", "method": {"name": "r²SCAN, from the stresses under small strains with the atoms relaxed, at 0 K", "program": "dft", "known_error": "In our tests of r²SCAN on semiconductors and insulators without moments, the bulk modulus was typically 6% from the measured one (167 crystals), and the shear modulus 4%, mostly too high (57)."}, "notes": ["The remaining notes are on the crystal's structure and ground state.", "r²SCAN puts Cu's and Ag's filled d levels too high, so such a compound's gap is typically 0.8 to 1.5 eV too narrow, and can close."], "caution": "Some of these results are doubtful; see the notes after them.", "values": {"bulk_modulus_GPa": null, "shear_modulus_GPa": null, "young_modulus_GPa": null, "poisson_ratio": null, "elastically_stable": null, "elastic_constants_GPa": null, "density_g_per_cm3": 4.92}, "structure": {"cell": {"a": 17.558, "b": 3.721, "c": 12.132, "beta": 110.05}, "sites": [["Ag", "4i", 0.0187, 0, 0.38], ["Ag", "4i", 0.0599, 0, 0.1582], ["Ti", "4i", 0.2564, 0, 0.8363], ["Ti", "4i", 0.3017, 0, 0.6085], ["Ti", "4i", 0.3454, 0, 0.3818], ["Ti", "4i", 0.3854, 0, 0.1441], ["O", "4i", 0.144, 0, 0.8439], ["O", "4i", 0.1873, 0, 0.6333], ["O", "4i", 0.229, 0, 0.421], ["O", "4i", 0.2708, 0, 0.2058], ["O", "4i", 0.3189, 0, 0.9815], ["O", "4i", 0.3437, 0, 0.7662], ["O", "4i", 0.3881, 0, 0.5505], ["O", "4i", 0.4306, 0, 0.3348], ["O", "4i", 0.4813, 0, 0.136]], "relaxed_in": "r²SCAN", "starting_structure": "a calculated one from the Materials Cloud three-dimensional crystals database, as copied in the data set Massive Atomic Diversity"}, "ground_state": {"method": "r²SCAN", "program": "dft", "energy_above_hull_meV_per_atom": 20, "magnetic_order": "none"}, "notes_on_the_results": {"notes": ["A strain of about 1% moves atoms by up to 0.18 Å, too far for the stresses to be taken as linear in it, so there are no reliable elastic constants. The crystal is very soft along that motion, or unstable. Atoms of the site O9, counting that element's sites in the structure's order, move furthest, one of them roughly along b, under the strain ε₅ = +1.5%, ε₆ = −1.5% (x along a and y in the plane of a and b).", "A linear fit to the stresses all the same gives, in GPa, C₁₁ = 120, C₁₂ = 90.0, C₁₃ = 59.0, C₂₂ = 294, C₂₃ = 73.9, C₃₃ = 121, C₄₄ = 38.8, C₅₅ = 28.0, C₆₆ = −42.3, C₁₅ = 29.0, C₂₅ = 16.0, C₃₅ = −9.5, C₄₆ = −20.7 (atoms relaxed under strains of about 1%, x along a and y in the plane of a and b). By those the crystal would be mechanically unstable. These numbers may be far off, and don't count as results."]}, "run_times": {"this_property": ["r²SCAN relaxation in a fixed cell for the elastic constants, 8 runs (30 atoms, 60 k-points): from 78 s (8 steps) to 4.4 min (7 steps) on 4 vCPUs, summing to 16 min."]}}